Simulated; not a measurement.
{"formula": "Ca(H2PO2)2", "space_group": "C2/c", "property": "infrared spectrum", "method": {"name": "r²SCAN+rVV10, from the harmonic vibrations at Γ and the Born charges, with the response to a field in r²SCAN", "program": "dft", "known_error": "In our tests of r²SCAN on 200 measured infrared and Raman lines of 41 crystals, half of the frequencies were within 1.6% and nine in ten within 7%, soft ones worst, but no intensity was compared with a measurement."}, "notes": ["By symmetry, the optical modes are 16Ag + 17Bg, seen in Raman spectra alone; and 15Au + 15Bu, seen in infrared spectra alone.", "Only a few kinds of bond are examined in naming a mode's motion, so it may also stretch others.", "The lines are at their harmonic, transverse frequencies. Stability away from Γ wasn't calculated. Intensities are areas, averaged over directions and for a mole of the formula as it's written. A relative one has the largest as 100, and is null where symmetry forbids the line. Brackets give the direction of the field that is absorbed. Only the main shares of the kinetic energy are given.", "The remaining notes are on the crystal's structure and ground state.", "The gap in r²SCAN+rVV10 is typically 20 to 30% too narrow, by our tests."], "values": {"infrared_active_lines": 30, "strongest_line_cm-1": 1181, "its_intensity_km_per_mol": 1308, "total_intensity_km_per_mol": 4372, "highest_polar_longitudinal_frequency_cm-1": 2424, "lines": [{"frequency_cm-1": 66, "symmetry": "Bg", "relative_intensity": null, "raman_active": true, "kinetic_energy": "O 89%", "motion": "turns H₂PO₂ groups"}, {"frequency_cm-1": 71, "symmetry": "Ag", "relative_intensity": null, "raman_active": true, "kinetic_energy": "O 47%, P 42%", "motion": "shifts H₂PO₂ groups"}, {"frequency_cm-1": 92, "symmetry": "Bu (⊥ b)", "relative_intensity": 0, "raman_active": false, "kinetic_energy": "O 88%", "motion": "turns H₂PO₂ groups"}, {"frequency_cm-1": 99, "symmetry": "Ag", "relative_intensity": null, "raman_active": true, "kinetic_energy": "O 67%, P 25%", "motion": "shifts H₂PO₂ groups"}, {"frequency_cm-1": 104, "symmetry": "Bg", "relative_intensity": null, "raman_active": true, "kinetic_energy": "O 34%, P 32%, Ca 32%", "motion": "shifts H₂PO₂ groups"}, {"frequency_cm-1": 122, "symmetry": "Au (∥ b)", "relative_intensity": 0, "raman_active": false, "kinetic_energy": "O 67%, P 29%", "motion": "shifts H₂PO₂ groups"}, {"frequency_cm-1": 124, "symmetry": "Bg", "relative_intensity": null, "raman_active": true, "kinetic_energy": "O 69%, P 27%", "motion": "shifts H₂PO₂ groups"}, {"frequency_cm-1": 126, "symmetry": "Au (∥ b)", "relative_intensity": 0, "raman_active": false, "kinetic_energy": "P 63%, O 25%", "motion": "shifts H₂PO₂ groups"}, {"frequency_cm-1": 128, "symmetry": "Bu (⊥ b)", "relative_intensity": 2, "raman_active": false, "kinetic_energy": "O 45%, Ca 29%, P 19%", "motion": "turns H₂PO₂ groups"}, {"frequency_cm-1": 146, "symmetry": "Bg", "relative_intensity": null, "raman_active": true, "kinetic_energy": "P 42%, O 29%, Ca 19%"}, {"frequency_cm-1": 151, "symmetry": "Bu (⊥ b)", "relative_intensity": 10, "raman_active": false, "kinetic_energy": "O 48%, P 26%, H 24%", "motion": "turns H₂PO₂ groups"}, {"frequency_cm-1": 156, "symmetry": "Au (∥ b)", "relative_intensity": 3, "raman_active": false, "kinetic_energy": "O 74%", "motion": "turns H₂PO₂ groups"}, {"frequency_cm-1": 156, "symmetry": "Ag", "relative_intensity": null, "raman_active": true, "kinetic_energy": "O 63%, Ca 22%", "motion": "turns H₂PO₂ groups"}, {"frequency_cm-1": 172, "symmetry": "Ag", "relative_intensity": null, "raman_active": true, "kinetic_energy": "O 44%, P 41%, H 15%", "motion": "turns H₂PO₂ groups"}, {"frequency_cm-1": 179, "symmetry": "Bg", "relative_intensity": null, "raman_active": true, "kinetic_energy": "O 42%, P 39%", "motion": "turns H₂PO₂ groups"}, {"frequency_cm-1": 186, "symmetry": "Au (∥ b)", "relative_intensity": 2, "raman_active": false, "kinetic_energy": "O 56%, P 24%", "motion": "turns H₂PO₂ groups"}, {"frequency_cm-1": 194, "symmetry": "Ag", "relative_intensity": null, "raman_active": true, "kinetic_energy": "O 48%, P 45%", "motion": "shifts H₂PO₂ groups"}, {"frequency_cm-1": 207, "symmetry": "Bu (⊥ b)", "relative_intensity": 0, "raman_active": false, "kinetic_energy": "O 45%, P 36%"}, {"frequency_cm-1": 251, "symmetry": "Bg", "relative_intensity": null, "raman_active": true, "kinetic_energy": "O 43%, Ca 23%, P 19%", "motion": "turns H₂PO₂ groups"}, {"frequency_cm-1": 277, "symmetry": "Bg", "relative_intensity": null, "raman_active": true, "kinetic_energy": "Ca 74%, O 20%"}, {"frequency_cm-1": 281, "symmetry": "Ag", "relative_intensity": null, "raman_active": true, "kinetic_energy": "O 57%, Ca 22%", "motion": "turns H₂PO₂ groups"}, {"frequency_cm-1": 285, "symmetry": "Au (∥ b)", "relative_intensity": 7, "raman_active": false, "kinetic_energy": "Ca 44%, O 32%, P 17%"}, {"frequency_cm-1": 296, "symmetry": "Bu (⊥ b)", "relative_intensity": 15, "raman_active": false, "kinetic_energy": "O 55%, Ca 37%"}, {"frequency_cm-1": 297, "symmetry": "Bg", "relative_intensity": null, "raman_active": true, "kinetic_energy": "O 46%, Ca 42%"}, {"frequency_cm-1": 309, "symmetry": "Ag", "relative_intensity": null, "raman_active": true, "kinetic_energy": "O 44%, Ca 40%"}, {"frequency_cm-1": 315, "symmetry": "Au (∥ b)", "relative_intensity": 8, "raman_active": false, "kinetic_energy": "O 75%", "motion": "turns H₂PO₂ groups"}, {"frequency_cm-1": 316, "symmetry": "Bu (⊥ b)", "relative_intensity": 16, "raman_active": false, "kinetic_energy": "Ca 72%, O 17%"}, {"frequency_cm-1": 446, "symmetry": "Bu (⊥ b)", "relative_intensity": 10, "raman_active": false, "kinetic_energy": "O 70%, P 27%", "motion": "bends H₂PO₂ groups"}, {"frequency_cm-1": 454, "symmetry": "Bg", "relative_intensity": null, "raman_active": true, "kinetic_energy": "O 68%, P 27%", "motion": "bends H₂PO₂ groups"}, {"frequency_cm-1": 458, "symmetry": "Au (∥ b)", "relative_intensity": 5, "raman_active": false, "kinetic_energy": "O 72%, P 24%", "motion": "bends H₂PO₂ groups"}, {"frequency_cm-1": 471, "symmetry": "Ag", "relative_intensity": null, "raman_active": true, "kinetic_energy": "O 75%, P 23%", "motion": "bends H₂PO₂ groups"}, {"frequency_cm-1": 800, "symmetry": "Bu (⊥ b)", "relative_intensity": 21, "raman_active": false, "kinetic_energy": "H 68%, P 20%", "motion": "bends H₂PO₂ groups"}, {"frequency_cm-1": 811, "symmetry": "Au (∥ b)", "relative_intensity": 1, "raman_active": false, "kinetic_energy": "H 65%, P 20%, O 16%", "motion": "bends H₂PO₂ groups"}, {"frequency_cm-1": 815, "symmetry": "Ag", "relative_intensity": null, "raman_active": true, "kinetic_energy": "H 70%, P 19%", "motion": "bends H₂PO₂ groups"}, {"frequency_cm-1": 828, "symmetry": "Bg", "relative_intensity": null, "raman_active": true, "kinetic_energy": "H 67%, P 19%", "motion": "bends H₂PO₂ groups"}, {"frequency_cm-1": 925, "symmetry": "Bu (⊥ b)", "relative_intensity": 0, "raman_active": false, "kinetic_energy": "H 95%", "motion": "bends H₂PO₂ groups"}, {"frequency_cm-1": 925, "symmetry": "Au (∥ b)", "relative_intensity": 0, "raman_active": false, "kinetic_energy": "H 95%", "motion": "bends H₂PO₂ groups"}, {"frequency_cm-1": 926, "symmetry": "Bg", "relative_intensity": null, "raman_active": true, "kinetic_energy": "H 95%", "motion": "bends H₂PO₂ groups"}, {"frequency_cm-1": 930, "symmetry": "Ag", "relative_intensity": null, "raman_active": true, "kinetic_energy": "H 95%", "motion": "bends H₂PO₂ groups"}, {"frequency_cm-1": 1033, "symmetry": "Bu (⊥ b)", "relative_intensity": 60, "raman_active": false, "kinetic_energy": "O 75%, P 24%", "motion": "stretches P–O symmetrically"}, {"frequency_cm-1": 1043, "symmetry": "Au (∥ b)", "relative_intensity": 4, "raman_active": false, "kinetic_energy": "O 75%, P 24%", "motion": "stretches P–O"}, {"frequency_cm-1": 1058, "symmetry": "Bg", "relative_intensity": null, "raman_active": true, "kinetic_energy": "O 75%, P 23%", "motion": "stretches P–O"}, {"frequency_cm-1": 1079, "symmetry": "Ag", "relative_intensity": null, "raman_active": true, "kinetic_energy": "O 72%, P 16%", "motion": "stretches P–O symmetrically"}, {"frequency_cm-1": 1081, "symmetry": "Bu (⊥ b)", "relative_intensity": 0, "raman_active": false, "kinetic_energy": "H 90%", "motion": "bends H₂PO₂ groups"}, {"frequency_cm-1": 1089, "symmetry": "Ag", "relative_intensity": null, "raman_active": true, "kinetic_energy": "H 83%", "motion": "bends H₂PO₂ groups"}, {"frequency_cm-1": 1092, "symmetry": "Bg", "relative_intensity": null, "raman_active": true, "kinetic_energy": "H 90%", "motion": "bends H₂PO₂ groups"}, {"frequency_cm-1": 1093, "symmetry": "Au (∥ b)", "relative_intensity": 9, "raman_active": false, "kinetic_energy": "H 91%", "motion": "bends H₂PO₂ groups"}, {"frequency_cm-1": 1142, "symmetry": "Bu (⊥ b)", "relative_intensity": 7, "raman_active": false, "kinetic_energy": "H 97%", "motion": "bends H₂PO₂ groups"}, {"frequency_cm-1": 1148, "symmetry": "Au (∥ b)", "relative_intensity": 1, "raman_active": false, "kinetic_energy": "H 93%", "motion": "bends H₂PO₂ groups"}, {"frequency_cm-1": 1158, "symmetry": "Bg", "relative_intensity": null, "raman_active": true, "kinetic_energy": "H 91%", "motion": "bends H₂PO₂ groups"}, {"frequency_cm-1": 1162, "symmetry": "Ag", "relative_intensity": null, "raman_active": true, "kinetic_energy": "H 87%", "motion": "bends H₂PO₂ groups"}, {"frequency_cm-1": 1171, "symmetry": "Bu (⊥ b)", "relative_intensity": 7, "raman_active": false, "kinetic_energy": "O 61%, P 38%", "motion": "stretches P–O antisymmetrically"}, {"frequency_cm-1": 1177, "symmetry": "Ag", "relative_intensity": null, "raman_active": true, "kinetic_energy": "O 56%, P 38%", "motion": "stretches P–O antisymmetrically"}, {"frequency_cm-1": 1179, "symmetry": "Bg", "relative_intensity": null, "raman_active": true, "kinetic_energy": "O 57%, P 37%", "motion": "stretches P–O antisymmetrically"}, {"frequency_cm-1": 1181, "symmetry": "Au (∥ b)", "relative_intensity": 100, "raman_active": false, "kinetic_energy": "O 57%, P 40%", "motion": "stretches P–O antisymmetrically"}, {"frequency_cm-1": 2407, "symmetry": "Bu (⊥ b)", "relative_intensity": 22, "raman_active": false, "kinetic_energy": "H 96%", "motion": "stretches P–H antisymmetrically"}, {"frequency_cm-1": 2408, "symmetry": "Au (∥ b)", "relative_intensity": 2, "raman_active": false, "kinetic_energy": "H 96%", "motion": "stretches P–H antisymmetrically"}, {"frequency_cm-1": 2411, "symmetry": "Bg", "relative_intensity": null, "raman_active": true, "kinetic_energy": "H 97%", "motion": "stretches P–H"}, {"frequency_cm-1": 2414, "symmetry": "Ag", "relative_intensity": null, "raman_active": true, "kinetic_energy": "H 97%", "motion": "stretches P–H"}, {"frequency_cm-1": 2416, "symmetry": "Bu (⊥ b)", "relative_intensity": 19, "raman_active": false, "kinetic_energy": "H 98%", "motion": "stretches P–H"}, {"frequency_cm-1": 2419, "symmetry": "Au (∥ b)", "relative_intensity": 2, "raman_active": false, "kinetic_energy": "H 98%", "motion": "stretches P–H symmetrically"}, {"frequency_cm-1": 2429, "symmetry": "Ag", "relative_intensity": null, "raman_active": true, "kinetic_energy": "H 97%", "motion": "stretches P–H"}, {"frequency_cm-1": 2433, "symmetry": "Bg", "relative_intensity": null, "raman_active": true, "kinetic_energy": "H 97%", "motion": "stretches P–H"}]}, "structure": {"cell": {"a": 14.968, "b": 5.665, "c": 6.483, "beta": 102.4}, "sites": [["Ca", "4e", 0, 0.1712, 0.25], ["H", "8f", 0.1735, 0.2211, 0.9357], ["H", "8f", 0.2239, 0.3104, 0.6473], ["P", "8f", 0.1439, 0.3113, 0.7296], ["O", "8f", 0.0768, 0.1326, 0.6075], ["O", "8f", 0.1114, 0.439, 0.2406]], "relaxed_in": "r²SCAN+rVV10", "starting_structure": "a calculated one from the Materials Project"}, "ground_state": {"method": "r²SCAN+rVV10", "program": "dft", "energy_above_hull_meV_per_atom": 52, "magnetic_order": "none"}, "notes_on_the_results": {"notes": ["The Born charges, as means over directions and each element's atoms, are 2.50 for Ca, −0.24 for H, 2.36 for P and −1.57 for O. A line's dipole needn't follow from the mean Born charges, since their principal values run from 1.76 to 3.03 for P and from −2.46 to −1.00 for O."]}, "run_times": {"this_property": ["r²SCAN+rVV10 finite-difference Γ-point phonons with their ground state (22 atoms, 48 k-points): 94 s on 16 vCPUs (AMD EPYC).", "r²SCAN DFPT permittivity and Born charges with their ground state (22 atoms, 48 k-points, further k-points of its own for the field's response): 11 s on 16 vCPUs (AMD EPYC).", "Together these used 28 vCPU-minutes."]}}